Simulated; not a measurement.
{"formula": "Ti5NiRh4", "space_group": "P4/mmm", "property": "electric field gradients and quadrupole couplings", "method": {"name": "r²SCAN", "program": "our DFT code", "known_error": "In our tests on 74 crystals, none a known magnet or with a U, 83 quadrupole couplings lay typically 10% from the measured ones, but small ones can be far off, and in four salts with nearly degenerate d orbitals Fe's Mössbauer splittings were mostly 1.6 to 3 times too large."}, "notes": ["The gradients are for atoms at rest. Vzz is the tensor's principal value of largest size. A coupling is the size of eQVzz/h, for the isotope's tabulated quadrupole moment Q (Stone, IAEA, INDC(NDS)-0833, 2021). A site's number counts its element's sites in the structure's order.", "The gradient at Ni is less sure than the known error says. In our repeats of gradients over 0.3 × 10²¹ V/m² that passed our other checks, our DFT code's and VASP's sizes differed by over a quarter at 17 of 48 sites of Ni and 12 of 44 of Ir, against 4% of all others.", "The gradients are those of the magnetic state, whose order, uneven filling of the orbitals or slight distortion can give a site a gradient or an asymmetry that the structure's symmetry forbids. Where it makes a site's atoms differ, the largest is given. An NQR line leaves out the hyperfine field of that order, which would split it.", "The remaining notes are on the crystal's structure and ground state.", "r²SCAN can give a metal moments that are too large, or that the real one lacks, and can choose the wrong order."], "caution": "Some of these results are doubtful; see the notes after them.", "values": {"sites": {"Ti1": {"Vzz_1e21_V_per_m2": 0.38, "asymmetry": 0.0, "Vzz_axis": "along c (towards a neighbouring Ti)", "isotope": "49Ti", "quadrupole_coupling_size_MHz": 2.27, "highest_NQR_line_MHz": 0.487}, "Ti2": {"Vzz_1e21_V_per_m2": 0.39, "asymmetry": 0.0, "Vzz_axis": "along c (towards a neighbouring Ti)", "isotope": "49Ti", "quadrupole_coupling_size_MHz": 2.32, "highest_NQR_line_MHz": 0.498}, "Ti3": {"Vzz_1e21_V_per_m2": 0.01}, "Ni": {"Vzz_1e21_V_per_m2": 1.78, "asymmetry": 0.0, "isotope": "61Ni", "quadrupole_coupling_size_MHz": 6.99, "highest_NQR_line_MHz": 3.49}, "Rh1": {"Vzz_1e21_V_per_m2": -2.79, "asymmetry": 0.0}, "Rh2": {"Vzz_1e21_V_per_m2": -3.78, "asymmetry": 0.0}}}, "structure": {"cell": {"a": 3.139, "c": 14.699}, "sites": [["Ti", "1a", 0, 0, 0], ["Ti", "2g", 0, 0, 0.2031], ["Ti", "2g", 0, 0, 0.4052], ["Ni", "1d", 0.5, 0.5, 0.5], ["Rh", "2h", 0.5, 0.5, 0.1011], ["Rh", "2h", 0.5, 0.5, 0.3045]], "relaxed_in": "r²SCAN", "starting_structure": "a calculated one from the Alexandria database"}, "ground_state": {"method": "r²SCAN", "program": "our DFT code", "energy_above_hull_meV_per_atom": 50, "magnetic_order": "antiferromagnetic", "kind_of_order_is_decided_in_this_method": false}, "notes_on_the_results": {"notes": ["At Ti2, a coarser mesh of k-points changes the gradient by 6%.", "At Ti3, a coarser mesh of k-points changes the gradient by 143%.", "At Ni, Rh1 and Rh2, a coarser mesh of k-points may change the gradient by up to a quarter, or by 0.04 × 10²¹ V/m² where it is small.", "At Ti3 the asymmetry comes out as 0.00, with Vzz along c (towards a neighbouring Ti), and 49Ti's coupling and highest NQR line as 0.046 and 0.01 MHz. Only Vzz is given as a value, and it shows only that the gradient is near zero, since in a metal so small a one may be mostly the k-mesh's noise.", "The remaining notes are on the crystal's structure and ground state.", "Started from a learned potential's guess instead, DFT relaxes the crystal into another form, with space group P4/mmm and 14.47 Å³ per atom, which is 12 meV per atom lower, and which the energy above the hull doesn't count."]}, "run_times": {"this_property": ["Our DFT code, r²SCAN single point with electric field gradients, 2 runs (20 atoms, spin-polarised): 58 s (324 k-points) and 66 s (675 k-points) on 16 vCPUs (AMD EPYC)."]}}